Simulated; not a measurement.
{"property": "core-level binding energies and their shifts (XPS)", "surface": "Mo(110), with half a layer of O in threefold hollows (2×1)", "species": "SiF4 (silicon tetrafluoride), after a reaction on the surface. It is split into F3Si (bonded to the surface's O) and F (bonded to the surface's Mo). Within the adsorbate 1 Si–F bond opened.", "structure_from": "r²SCAN+rVV10 in our DFT code relaxed it, after a search with a learned potential. That search was for the whole adsorbate and met this product on the way, so other products may lie lower, and the barrier to it wasn't calculated. In that functional it lies at -0.84 eV from the clean slab and the free adsorbate.", "series": ["Core levels of the products of the adsorption of the compounds SiX4 on Mo(110), with half a layer of O in threefold hollows (2×1), changing the ligands", "Core levels of the products of the adsorption of the compounds MF4 on Mo(110), with half a layer of O in threefold hollows (2×1), changing the central atom M", "Core levels of the products of the adsorption of SiF4 on metals with adsorbed O, changing the metal, with its usual cover of O", "Core levels of the products of the adsorption of SiF4 on the metals, nitrides and oxides that meet in selective deposition, changing the surface"], "slab": "The slab was cut from the bulk crystal, with 4 atomic layers. The lowest 2 are held at the bulk's places. Here its cell has 64 Mo, 8 O, Si and 4 F in all, on 1.12 nm², which makes 0.89 of the added species per nm². The pattern of O is borrowed from W(110).", "definition": "A binding energy is the energy that takes one electron out of that atom's core shell, with the other electrons relaxed and the nuclei held, as in the main line of an X-ray photoelectron spectrum (XPS). It counts from the Fermi level. For a shift from a gas, the clean face's work function is added. A shift is this line less the other, so that a positive one is a higher binding energy. Its initial-state part is the change in the depth of the shell's Kohn–Sham level without a hole, and its final-state part is the rest, which is negative where the hole is better screened. Satellites, multiplets and vibrations are left out.", "method": "Plane-wave PAW DFT in VASP 6.6.1, in r²SCAN, RPBE and PBEsol, all on that one structure, with a cutoff of 450 eV, real-space projectors, Gaussian smearing of 0.15 eV, a Γ-centred 3×3 mesh, and the Coulomb kernel cut off across the vacuum. The PAW files are Mo_sv, O, Si_GW and F. Each energy is the difference of two self-consistent total energies, with and without the hole (ΔSCF). The hole is spherical and has no spin, and the rest of the core is frozen. The runs have no spin. The electron goes to the Fermi level. Our own classical correction, for a charge and its mirror image with the calculated dipole, takes out the repulsion of the hole's periodic images. Charges are Bader's, from critic2, and count the hole's own. They're only a rough guide to a shift, since a hole makes its atom's basin swell, and the border between two atoms of one element moves easily. So a species' gain of Bader electrons overstates what the hole draws from the slab, most of all where its atom is bonded to the surface. A bond here is a distance within about 0.4 Å of the sum of two covalent radii.", "scale": "The calculation gives only differences, so each functional is made to match one measured line of each element, which no shift depends on: Si 2p3/2 at 107.1 eV in SiH4 gas (our estimate from the 107.3 eV that Ozaki et al., 2016 give for Si 2p, which we take for the doublet's centre); F 1s at 694.31 eV in HF gas (as given by Beach, 1985); Mo 3d5/2 at 227.9 eV from the Fermi level in molybdenum (as given by the X-Ray Data Booklet); O 1s at 539.9 eV in H2O gas (as given by Ozaki et al., 2016).", "known_errors": "Our lab check was on faces of metals, clean and with atoms or small molecules. r²SCAN missed 19 measured shifts of the substrate's own top atoms by 0.07 eV on average, or 20% of their mean size (RPBE by 0.06 eV and PBEsol by 0.06 eV), and by 0.1 at most, and had the right sign in 15 of the 15 of 0.2 eV or more. It missed 34 binding energies by 0.20 eV on average, or 0.05% (RPBE by 0.26 eV and PBEsol by 0.27 eV), and by 0.7 at most. In a change of those from one species or surface to another it missed by 0.29 eV, or 23% of the changes' mean size. That met our own marks. It had no case like this one, with such a species on this sort of substrate, so these values' errors may be larger. On the molecules by which we chose the PAW files, r²SCAN's shifts differed on average from those of all-electron PySCF, whose whole core relaxes, by 0.18 eV for Si (7%; 6 molecules; 0.11 eV in the final-state part alone), 0.03 eV for F (3%; 8 molecules; 0.01 eV in the final-state part alone), 0.17 eV for Mo (3%; 4 molecules; 0.04 eV in the final-state part alone) and 0.03 eV for O (2%; 8 molecules; 0.05 eV in the final-state part alone). In tests on Al, Cu or Ru, a line moved by 0.02 eV on average and 0.07 at most with the holes twice as far apart, at the same coverage (6 holes, in PBEsol); by 0.01 eV on average and 0.02 at most with a finer k-mesh (6 holes, in PBEsol); by 0.04 eV on average and 0.14 at most with a cutoff of 600 eV and exact projectors (6 holes, in r²SCAN). At the top of a tall species the holes' distance moved one by 0.11 eV. No thicker slab of a metal was tested. No shift of a surface species from a free molecule was checked against measurements, and such a one also has the error of the face's vacuum level. The lines are for this coverage, and include the field of the species in the other cells. In three PBEsol tests outside metals, a quarter of the coverage moved a line by 0.14 to 0.37 eV, or 14 to 27% of the species' change to the vacuum level. A line also depends on its structure: bonds 0.02 Å shorter moved one molecule's Hf 4f by 0.22 eV.", "substrate": {"about": "Its own lines are of a hole in a supercell of 64 atoms of the bulk crystal, at the slab's calculated lattice. The scales' crystals have lattices of their own, so even a pure metal's line can differ a little from the one that sets its scale.", "binding_energy_eV": {"Mo 3d5/2": {"r²SCAN": 227.9, "RPBE": 227.9, "PBEsol": 227.9}}, "clean_face's_work_function_eV": {"r²SCAN": 5.09, "RPBE": 4.9, "PBEsol": 5.16}, "work_function_with_the_species_in_r²SCAN_eV": 5.27}, "lines": [{"line": "Si 2p3/2", "atom": "Si1", "which_is": "Si in F3Si, bonded to 3 F, and to O of the surface", "atoms_like_it_with_itself": 1, "bond_lengths_ang": {"F": [1.56, 1.56, 1.56], "surface O": [1.63]}, "height_over_the_clean_face's_outermost_heavy_atom_ang": 1.9, "binding_energy_eV": {"r²SCAN": 104.1, "RPBE": 103.92, "PBEsol": 103.78}, "shifts": [{"from": "free SiF4's Si bonded to 4 F", "eV": {"r²SCAN": -2.68, "RPBE": -2.72, "PBEsol": -2.66}, "initial-state_part_in_r²SCAN_eV": -0.14, "final-state_part_in_r²SCAN_eV": -2.54}], "in_r²SCAN": {"bader_charge_without_and_with_the_hole_e": [3.25, 3.52], "species'_gain_of_bader_electrons_with_the_hole": 0.46, "correction_for_the_hole's_images_already_included_eV": -0.11}}, {"line": "F 1s", "atom": "F2", "which_is": "F, bonded to 3 Mo of the surface", "atoms_like_it_with_itself": 1, "bond_lengths_ang": {"surface Mo": [2.12, 2.27, 2.4]}, "height_over_the_clean_face's_outermost_heavy_atom_ang": 0.4, "binding_energy_eV": {"r²SCAN": 684.37, "RPBE": 684.31, "PBEsol": 684.43}, "shifts": [{"from": "free SiF4's F bonded to Si", "eV": {"r²SCAN": -5.1, "RPBE": -5.13, "PBEsol": -4.94}, "initial-state_part_in_r²SCAN_eV": -0.37, "final-state_part_in_r²SCAN_eV": -4.73}], "in_r²SCAN": {"bader_charge_without_and_with_the_hole_e": [-0.73, -0.07], "species'_gain_of_bader_electrons_with_the_hole": 0.35, "correction_for_the_hole's_images_already_included_eV": -0.01}}, {"line": "F 1s", "atom": "F3", "which_is": "F in F3Si, bonded to Si", "atoms_like_it_with_itself": 3, "bond_lengths_ang": {"Si": [1.56]}, "height_over_the_clean_face's_outermost_heavy_atom_ang": 2.2, "binding_energy_eV": {"r²SCAN": 687.25, "RPBE": 687.17, "PBEsol": 687.12}, "shifts": [{"from": "free SiF4's F bonded to Si", "eV": {"r²SCAN": -2.23, "RPBE": -2.27, "PBEsol": -2.25}, "initial-state_part_in_r²SCAN_eV": -0.11, "final-state_part_in_r²SCAN_eV": -2.12}], "in_r²SCAN": {"bader_charge_without_and_with_the_hole_e": [-0.82, -0.02], "species'_gain_of_bader_electrons_with_the_hole": 0.25, "range_of_the_like_atoms'_initial-state_shifts_from_this_one_eV": [-0.08, 0.0], "correction_for_the_hole's_images_already_included_eV": -0.18}}, {"line": "Mo 3d5/2", "atom": "Mo4", "which_is": "surface Mo bonded to O and 10 Mo, and to F of the species", "atoms_like_it_with_itself": 2, "bond_lengths_ang": {"O": [2.29], "Mo": "2.63 to 3.19", "species F": [2.12]}, "height_over_the_clean_face's_outermost_heavy_atom_ang": -1.2, "binding_energy_eV": {"r²SCAN": 228.06, "RPBE": 228.04, "PBEsol": 228.05}, "shifts": [{"from": "the substrate's own line", "eV": {"r²SCAN": 0.16, "RPBE": 0.14, "PBEsol": 0.15}, "initial-state_part_in_r²SCAN_eV": 0.33, "final-state_part_in_r²SCAN_eV": -0.17}], "in_r²SCAN": {"bader_charge_without_and_with_the_hole_e": [0.43, 0.02], "range_of_the_like_atoms'_initial-state_shifts_from_this_one_eV": [0.0, 0.07], "correction_for_the_hole's_images_already_included_eV": 0.0}}, {"line": "O 1s", "atom": "O5", "which_is": "surface O bonded to 3 Mo, and to Si of the species", "atoms_like_it_with_itself": 1, "bond_lengths_ang": {"Mo": [2.13, 2.22, 2.29], "species Si": [1.63]}, "height_over_the_clean_face's_outermost_heavy_atom_ang": 0.3, "binding_energy_eV": {"r²SCAN": 532.04, "RPBE": 531.99, "PBEsol": 532.19}, "in_r²SCAN": {"bader_charge_without_and_with_the_hole_e": [-1.44, -0.9], "correction_for_the_hole's_images_already_included_eV": -0.02}}, {"line": "Mo 3d5/2", "atom": "Mo6", "which_is": "surface Mo bonded to 2 O and 10 Mo, and to F of the species", "atoms_like_it_with_itself": 1, "bond_lengths_ang": {"O": [2.03, 2.06], "Mo": "2.63 to 3.19", "species F": [2.4]}, "height_over_the_clean_face's_outermost_heavy_atom_ang": -1.1, "binding_energy_eV": {"r²SCAN": 228.36, "RPBE": 228.31, "PBEsol": 228.31}, "shifts": [{"from": "the substrate's own line", "eV": {"r²SCAN": 0.47, "RPBE": 0.41, "PBEsol": 0.41}, "initial-state_part_in_r²SCAN_eV": 0.59, "final-state_part_in_r²SCAN_eV": -0.12}], "in_r²SCAN": {"bader_charge_without_and_with_the_hole_e": [0.77, 0.31], "correction_for_the_hole's_images_already_included_eV": 0.0}}], "agreement_of_the_functionals": {"shifts_whose_sign_they_agree_on": 5, "shifts_whose_sign_they_disagree_on": 0, "their_mean_span": "0.08 eV, or 4% of the shifts' mean size"}, "clean_face's_top_atoms'_binding_energies_in_r²SCAN_eV": ["O bonded to 3 Mo, 0.0 Å deep: 530.12", "Mo bonded to 2 O and 10 Mo, 1.1 Å deep: 228.29", "Mo bonded to O and 10 Mo, 1.2 Å deep: 228.05", "Mo bonded to 14 Mo, 3.4 Å deep: 228.01"], "structure": {"about": "In Å, with z along the outward normal. The atoms with lines are numbered, and the rest of the species and the slab's nearest atoms follow.", "cell_ang": [[10.891, 0.0, 0.0], [-3.63, 10.268, 0.0], [0.0, 0.0, 21.0]], "atoms": ["Si1 0.00 0.00 0.00", "F2 -2.59 0.32 -1.50", "F3 -0.91 -1.22 0.35", "Mo4 -1.52 -0.64 -3.05", "O5 0.04 0.22 -1.62", "Mo6 -4.14 -0.70 -3.02", "F 1.46 -0.26 0.51", "F -0.55 1.28 0.71", "O -5.53 0.26 -1.91", "O -4.64 -2.33 -1.88", "Mo 1.36 -0.69 -3.02", "Mo 0.43 1.89 -3.02", "Mo -2.45 2.01 -3.02", "Mo -0.60 -3.11 -3.05", "Mo -0.51 0.63 -5.18", "O 0.85 -2.31 -1.87", "Mo -2.32 -1.94 -5.26", "Mo -5.04 -1.95 -5.22", "Mo -3.21 -3.27 -3.00", "Mo -5.06 1.90 -3.03", "Mo -3.23 0.64 -5.25", "O -0.94 2.83 -1.87", "Mo -6.98 -0.55 -3.08", "Mo -6.05 -3.15 -3.08", "Mo -5.94 0.63 -5.22", "Mo 0.40 -1.93 -5.21"]}, "run_times": ["the ground state of a slab in VASP, in PBEsol and then RPBE and then r²SCAN (77 atoms): 1,512 s on 16 vCPUs (AMD EPYC).", "a core hole of a slab in VASP, in PBEsol and then RPBE and then r²SCAN, 6 runs (77 atoms): 2,247 to 3,931 s each on 16 vCPUs (AMD EPYC, Intel Xeon)."]}